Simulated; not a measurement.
{"formula": "Sr2PdZnAl6", "space_group": "R-3", "property": "relaxed structure and formation energy", "method": {"name": "r²SCAN", "program": "dft", "known_error": "On alloys and other crystals with few anions or none in our tests, it missed measured formation enthalpies by 0.05 eV per atom and volumes by 1.5% on average. Its competing phases and elements may have used any of our builds. Put on one zero, their energies agreed within 0.13 meV per atom in nine of ten, but about one magnetic run in fifty ended in another state."}, "notes": ["A learned potential took the relaxation's first steps, and DFT finished it. No distortion of lower symmetry was looked for, except any that an order of spins or orbitals brings, so the crystal may be unstable against one.", "The hull is built from a list of measured and predicted phases of these elements, in the same method. Most of those were relaxed by a learned potential and then loosely by DFT, which in a few left the potential's cell as it was.", "In our tests the cohesive energies of 22 transition metals missed by 0.4 eV per atom on average, and a compound carries its elements' errors in proportion.", "The states at the Fermi level are averaged over about 0.1 eV.", "Our list of phases has no other structure of this formula, so none was compared."], "structure": {"cell": {"a": 6.611, "c": 17.317}, "sites": [["Sr", "6c", 0, 0, 0.1902], ["Pd", "3a", 0, 0, 0], ["Zn", "3b", 0, 0, 0.5], ["Al", "18f", 0.0552, 0.2548, 0.6267]], "relaxed_in": "r²SCAN", "before_relaxation": {"source": "a calculated one from the Alexandria database", "space_group": "R-3", "cell": {"a": 6.631, "c": 17.538}, "sites": [["Sr", "6c", 0, 0, 0.1905], ["Pd", "3a", 0, 0, 0], ["Zn", "3b", 0, 0, 0.5], ["Al", "18f", 0.0529, 0.2555, 0.6257]]}}, "values": {"formation_energy_eV_per_atom": -0.359, "energy_above_hull_meV_per_atom": 93, "cohesive_energy_eV_per_atom": 3.43, "band_gap_eV": 0.0, "states_at_fermi_level_per_eV_per_atom": 0.2, "unenhanced_sommerfeld_coefficient_mJ_per_K2_per_mol_of_atoms": 0.48, "density_g_per_cm3": 3.87, "volume_Å3_per_atom": 21.85, "magnetic_order": "none", "dimensions_of_bonding": 3, "is_polar": false, "nearest_neighbours_Å": {"Pd–Al": 2.5, "Zn–Al": 2.68, "Sr–Pd": 3.29}, "neighbours": {"Sr": "1 Pd at 3.29 Å, 9 Al (3 at 3.38, 3 at 3.52 and 3 at 3.54 Å), 3 Zn at 3.84 Å and 3 Sr at 3.90 Å", "Pd": "6 Al at 2.50 Å and 2 Sr at 3.29 Å", "Zn": "6 Al at 2.68 Å and 6 Sr at 3.84 Å", "Al": "1 Pd at 2.50 Å, 5 Al (2 at 2.66, 2 at 2.78 and 1 at 2.91 Å), 1 Zn at 2.68 Å and 3 Sr (1 at 3.38, 1 at 3.52 and 1 at 3.54 Å)"}, "lowest_mixture_of_other_formulas": [{"formula": "SrZnAl3", "space_group": "I4mm", "share_of_atoms": 0.5, "formation_energy_eV_per_atom": -0.316, "structure_is_by_analogy": true}, {"formula": "SrPd2Al5", "space_group": "Immm", "share_of_atoms": 0.267, "formation_energy_eV_per_atom": -0.655, "structure_is_from": "OQMD"}, {"formula": "SrPdAl2", "space_group": "Cmcm", "share_of_atoms": 0.133, "formation_energy_eV_per_atom": -0.665, "structure_is_by_analogy": true}, {"formula": "SrAl2", "space_group": "Imma", "share_of_atoms": 0.1, "formation_energy_eV_per_atom": -0.3, "structure_is_from": "the Materials Project"}], "energy_above_that_mixture_meV_per_atom": 93}, "notes_on_the_results": {"notes": ["The formation energy is relative to fcc Sr (ferromagnetic in r²SCAN, unlike the real metal; the moments lower that metal by about 8 meV per Sr atom), fcc Pd (ferromagnetic in r²SCAN, unlike the real metal; the moments lower that metal by about 10 meV per Pd atom), hcp Zn and fcc Al.", "No moments survive from a start with parallel spins.", "Its electrons could fill whole bands, but these overlap the next by at least 0.71 eV."]}, "run_times": {"relaxation_and_ground_state": ["The learned potential PET-MAD, first guess at the structure, which DFT may not use (10 atoms): 13 s on 4 vCPUs (Intel Xeon).", "r²SCAN single point, 3 runs (10 atoms): from 8 s (162 k-points, light settings) to 12 s (162 k-points, spin-polarised, light settings) on 4 vCPUs, summing to 29 s.", "r²SCAN single point (10 atoms, 432 k-points): 6 s on 16 vCPUs (AMD EPYC).", "r²SCAN relaxation (10 atoms, 6×6×6 k-mesh, 6 steps): 9 s on 16 vCPUs (AMD EPYC).", "r²SCAN single point with band energies, 2 runs (10 atoms, 6×6×6 k-mesh): 8 s (bands at 172 k-points) and 20 s (bands at 607 k-points) on 16 vCPUs.", "r²SCAN single point with band energies, 2 runs (10 atoms, 6×6×6 k-mesh, bands at 30 k-points): 13 to 14 s each on 4 vCPUs (AMD EPYC).", "Together these used 16 vCPU-minutes."]}}